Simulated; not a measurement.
{"material": "amorphous In₃₈Zn₃₄Hf₂₈ oxide", "nominal_atomic_percent": {"Hf": 11.34, "In": 15.38, "O": 59.51, "Zn": 13.77}, "how_its_cells_were_made": "The learned potential PET-MAD-S 1.6 cooled 6 melts of about 102 atoms (starting temperature 3800 to 4400 K) at 85 to 250 K/ps, with its pressure corrected to DFT's, to 45% of their starting temperature, and then to 300 K in a few ps. VASP, in r²SCAN+rVV10 without spin, then relaxed each glass's atoms and volume at 0 K. Springs kept the hot anions from pairing. So fast a quench leaves more disorder than a real glass has, and the composition may really crystallise or unmix.", "cell": "Number 5 of 6. One cell's values scatter about the glass's.", "atoms_in_the_cell": {"Hf": 11, "In": 16, "O": 60, "Zn": 14}, "structure": {"method": "A learned potential's quench, last relaxed in r²SCAN+rVV10 by our DFT code.", "cubic_cell_side_angstrom": 10.738, "positions_angstrom": {"Hf": [[9.55, 1.67, 3.56], [2.45, 4.62, 7.12], [3.08, 6.5, 10.02], [9.56, 10.33, 1.09], [4.64, 1.15, 6.36], [5.44, 6.15, 7.64], [2.66, 2.09, 3.99], [2.06, 9.07, 0.77], [3.8, 9.43, 8.59], [7.88, 2.29, 0.07], [4.82, 0.72, 0.35]], "In": [[5.87, 1.28, 3.15], [1.81, 7.29, 4.27], [4.74, 6.59, 2.27], [4.66, 4.59, 4.82], [8.44, 7.77, 7.69], [7.58, 5.66, 10.41], [9.96, 5.0, 1.77], [6.95, 0.15, 8.39], [7.93, 3.87, 7.28], [7.67, 7.73, 2.93], [6.35, 8.55, 0.24], [0.09, 4.64, 4.87], [4.81, 3.18, 8.97], [10.27, 10.3, 8.81], [10.73, 4.2, 9.39], [1.65, 2.0, 0.73]], "O": [[2.6, 3.21, 2.32], [8.79, 3.27, 9.22], [1.59, 6.94, 0.72], [9.27, 0.69, 5.4], [0.54, 5.94, 3.18], [8.07, 4.11, 1.06], [1.01, 0.13, 1.57], [0.71, 0.37, 7.27], [1.09, 3.26, 7.86], [6.61, 6.7, 1.27], [6.67, 1.96, 7.12], [0.81, 1.33, 4.21], [4.12, 8.1, 0.85], [2.44, 8.87, 2.87], [6.06, 2.31, 1.32], [6.51, 7.51, 6.7], [3.15, 10.48, 10.55], [1.22, 6.06, 6.02], [5.35, 10.04, 7.13], [6.04, 0.16, 4.88], [10.23, 3.49, 3.19], [0.73, 3.93, 0.57], [3.78, 4.99, 8.76], [10.44, 8.18, 8.27], [5.56, 9.99, 9.74], [1.44, 5.84, 8.75], [9.07, 1.57, 1.54], [5.93, 10.3, 1.65], [9.68, 5.84, 10.52], [0.52, 1.3, 9.83], [2.79, 8.65, 6.98], [8.28, 8.82, 1.28], [2.28, 8.38, 9.53], [3.12, 0.48, 5.26], [9.56, 3.33, 5.93], [6.43, 4.7, 8.84], [3.66, 2.44, 10.62], [8.87, 5.81, 7.05], [8.17, 8.22, 4.89], [4.64, 2.48, 4.6], [6.19, 1.74, 9.69], [3.96, 5.85, 6.33], [4.58, 7.46, 8.9], [9.66, 10.31, 3.1], [3.56, 0.72, 8.11], [3.83, 0.81, 2.45], [3.8, 5.31, 0.77], [8.53, 9.89, 7.57], [0.05, 9.17, 10.72], [7.61, 2.35, 3.82], [6.46, 4.84, 5.99], [3.97, 3.05, 7.07], [2.1, 3.65, 5.21], [5.49, 4.62, 2.91], [8.5, 0.34, 10.1], [0.66, 8.93, 4.98], [5.59, 8.15, 3.6], [8.39, 5.76, 3.47], [3.26, 5.96, 3.6], [7.32, 7.45, 9.41]], "Zn": [[1.88, 1.52, 8.47], [0.1, 7.31, 10.04], [7.51, 1.28, 5.57], [4.36, 9.51, 2.77], [2.07, 5.18, 1.97], [10.64, 1.83, 6.4], [9.52, 9.54, 5.08], [1.84, 10.05, 6.1], [7.34, 4.15, 2.98], [4.45, 3.59, 1.48], [1.02, 10.21, 3.45], [7.86, 6.18, 5.37], [6.15, 8.97, 5.45], [1.27, 7.49, 7.42]]}}, "density": {"method": "The volume that VASP's r²SCAN+rVV10 gave after the learned potential's quench.", "known_error": "It was 4% from the measured density (root mean square) in 45 oxide glasses and dense films.", "g_per_cm3": 7.61}, "thermal_conductivity": {"method": "Calculated by the harmonic theory of Allen and Feldman, in r²SCAN+rVV10 without spin, by our plane-wave PAW DFT code. That relaxed the cell's atoms again at its volume, to 0.003 eV/Å, and found its force constants by perturbation theory, at 500 eV and Γ. They were interpolated to 4×4×4 wavevectors, with the long-ranged forces of the Born charges. A mode's diffusivity sums its couplings to the others by the heat flux, and we gave that sum's delta function a Gaussian's standard deviation of 1 meV, which is four spacings of the lower half of the modes. The modes have Bose–Einstein statistics, and the structure is frozen at every temperature. Anharmonicity, the long free paths of sound waves, any electrons' heat and a film's interfaces are left out.", "known_error": "It usually reads low, and it failed its check on films. For about 55 bulk oxide glasses at room temperature, it gave a median 0.8 of the measured value, and 0.65 to 1.1 for eight in ten. About a quarter of those were measured as diffusivities, which we multiplied by our own heat capacities. For 19 oxide and nitride films the median was 0.8 too, but that range was 0.5 to 1.6, and it predicted the changes between one laboratory's films no better than assuming none. In–Zn and In–Ga–Zn oxides read 0.45 to 0.75, and no oxide of Hf or Zr could be checked. Other temperatures are nearly unchecked, and the cold values can be much lower still, as Si₃N₄'s was at 100 K.", "at_300_k_w_per_m_k": 0.876, "along_x_y_and_z_at_300_k_w_per_m_k": [0.81, 0.91, 0.906], "by_temperature_w_per_m_k": {"100 K": 0.461, "150 K": 0.625, "200 K": 0.741, "250 K": 0.821, "300 K": 0.876, "400 K": 0.941, "500 K": 0.976, "600 K": 0.997}}, "dielectric_response": {"method": "Perturbation theory in r²SCAN+rVV10 by our DFT code, on a shifted 2×2×2 mesh, with the ions' part from the harmonic modes at Γ. One soft mode can dominate that part in a cell.", "known_error": "These weren't themselves checked against measurements. In 356 oxide cells both constants were a median 2% above those of a method in VASP, whose static constant erred by about 25% against measured oxides. That one was 1.6 to 1.8 times too high for five of nine films with much La or Zr, and only 0.4 to 0.6 of the four highest measured constants, those of Nb₂O₅, SrTa₂O₆, LaLuO₃ and a bismuth borate.", "electronic_dielectric_constant": 4.45, "static_dielectric_constant": 18.5, "mean_born_charges_e": {"Hf": 4.83, "In": 3.32, "O": -2.28, "Zn": 2.2}}, "notes_on_the_results": {"remarks": ["1 of the 6 melts showed Bragg peaks at first, and ended amorphous only when cooled again, faster."]}, "run_times": ["r²SCAN+rVV10 relaxation, perturbation theory with a field and Allen–Feldman sums in our DFT code (101 atoms): 808 s on 16 vCPUs (AMD EPYC)."]}